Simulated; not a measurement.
{"formula": "FeGa3", "space_group": "P4_2/mnm", "property": "the elastic constants, and the bulk, shear and Young's moduli, in a hybrid", "method": {"name": "small strains in a hybrid, starting from the crystal as relaxed in PBE0", "program": "dft", "run_in": "PBE0", "as_run": ["The DFT code strained the relaxed crystal in PBE0. Its stresses are corrected for a coarse k-mesh by runs of r²SCAN."], "in_general": "The crystal is strained slightly along each independent direction, in the hybrid that relaxed it and its own magnetic order. Each cell's atoms are relaxed on a coarse k-mesh, and r²SCAN's change of stress on a fine one corrects for that, except in a magnetic or correlated insulator, or where a strain nearly closes r²SCAN's gap. The moduli are Hill's means at 0 K. The DFT code relaxes the crystal and each strained cell's atoms, and gives the stresses. Our own scripts combine them and fit the constants."}, "notes": ["The DFT code strained the relaxed crystal in PBE0. Its stresses are corrected for a coarse k-mesh by runs of r²SCAN."], "values": {"bulk_modulus_in_GPa": 123, "shear_modulus_in_GPa": 82, "Young's_modulus_in_GPa": 202}, "structure": {"cell": {"a": 6.184, "c": 6.455}, "sites": [["Fe", "4f", 0.1567, 0.1567, 0], ["Ga", "4c", 0, 0.5, 0], ["Ga", "8j", 0.3457, 0.3457, 0.2629]], "relaxed_in": "PBE0", "starting_structure": "a measured one from the Crystallography Open Database"}, "notes_on_the_results": {"notes": ["Elastic constants in GPa (atoms relaxed under strains of about 1%, x along a and y in the plane of a and b): C₁₁ = 234, C₁₂ = 69.1, C₁₃ = 84.8, C₃₃ = 170, C₄₄ = 99.5, C₆₆ = 93.5.", "A polycrystal, by Hill's mean: bulk modulus 123 GPa, shear modulus 82.3 GPa, Young's modulus 202 GPa, Poisson's ratio 0.23.", "Held at the hybrid's lattice and not its own, and with its atoms relaxed, r²SCAN gives a bulk modulus of 122 GPa and a shear modulus of 76.3 GPa."]}, "run_times": {"this_calculation": ["r²SCAN relaxation in a fixed cell for the elastic constants, 5 runs (16 atoms, 200 k-points): from 22 s (3 steps) to 50 s (4 steps) on 16 vCPUs (AMD EPYC), summing to 2.9 min.", "PBE0 relaxation in a fixed cell for the elastic constants, 4 runs (16 atoms, 3×3×3 k-mesh): from 98 s (3 steps) to 2.8 min (4 steps) on 16 vCPUs (AMD EPYC), summing to 8.3 min.", "r²SCAN single point for the elastic constants, 6 runs (16 atoms): from 5 s (3×3×3 k-mesh) to 22 s (200 k-points) on 4 vCPUs (AMD EPYC), summing to 65 s.", "r²SCAN single point for the elastic constants, 2 runs (16 atoms, 200 k-points): 12 to 13 s each on 16 vCPUs (AMD EPYC).", "Together these used 3.2 vCPU-hours."]}}